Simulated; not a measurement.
{"formula": "ScIn(BO3)2", "space_group": "R-3", "property": "elastic stiffness", "method": {"name": "r²SCAN, from the stresses under strains of about 1% with the atoms relaxed, at 0 K", "program": "dft", "known_error": "In our tests of r²SCAN on semiconductors and insulators without moments, the bulk modulus was typically 6% from the measured one (167 crystals), and the shear modulus 4%, mostly too high (57)."}, "notes": ["The constants are the independent ones, in Voigt's notation, with x along a and y in the plane of a and b.", "The first three moduli are a polycrystal's, as Hill's means of Reuss's and Voigt's bounds, and they give the sound speeds and the Debye temperature. The hydrostatic bulk modulus is a single crystal's, in the limit of zero pressure. The minimum conductivity is Cahill's estimate of what vibrations alone would carry in the same solid fully disordered, at high temperature, and isn't the crystal's.", "An elastically stable crystal can still have unstable vibrations.", "The remaining notes are on the crystal's structure and ground state.", "The gap in r²SCAN is typically 20 to 30% too narrow, by our tests."], "values": {"bulk_modulus_GPa": 175, "shear_modulus_GPa": 82.4, "young_modulus_GPa": 214, "poisson_ratio": 0.3, "elastically_stable": true, "elastic_constants_GPa": {"C11": 345, "C12": 138, "C13": 116, "C33": 206, "C44": 78.3, "C14": 26.4, "C15": 2.3}, "density_g_per_cm3": 4.49, "hydrostatic_bulk_modulus_GPa": 168, "bulk_modulus_bounds_GPa": [168, 182], "shear_modulus_bounds_GPa": [77.8, 87.0], "universal_anisotropy_index": 0.67, "bulk_over_shear_modulus": 2.12, "young_moduli_along_x_y_z_GPa": [246, 246, 150], "linear_compressibilities_along_x_y_z_per_TPa": [1.24, 1.24, 3.46], "longitudinal_sound_speed_km_per_s": 7.96, "transverse_sound_speed_km_per_s": 4.28, "mean_sound_speed_km_per_s": 4.78, "debye_temperature_K": 655, "minimum_lattice_thermal_conductivity_W_per_m_K": 1.9}, "structure": {"cell": {"a": 4.804, "c": 15.387}, "sites": [["Sc", "3a", 0, 0, 0], ["In", "3b", 0, 0, 0.5], ["B", "6c", 0, 0, 0.2503], ["O", "18f", 0.0084, 0.2907, 0.7493]], "relaxed_in": "r²SCAN", "starting_structure": "a calculated one, made by putting other elements into a structure from the Materials Project or the Crystallography Open Database and relaxing it with the learned potential PET-OMat"}, "ground_state": {"method": "r²SCAN", "program": "dft", "energy_above_hull_meV_per_atom": 0, "magnetic_order": "none"}, "run_times": {"this_property": ["r²SCAN relaxation in a fixed cell for the elastic constants, 4 runs (10 atoms, 196 k-points, 4 steps): 10 to 13 s each on 16 vCPUs (AMD EPYC), summing to 47 s."]}}